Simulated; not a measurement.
{"formula": "La2CoO5", "space_group": "P1", "property": "altermagnetism and spin splitting", "method": {"name": "r²SCAN+U (U = 2.3 eV on Co)", "program": "dft", "known_error": "Its classing of a given order agreed with a second analysis for all 137 antiferromagnets in our tests, so it is as sure as the calculated order and structure."}, "notes": ["These values belong to the calculated collinear order, which may well not be the real one, and another order would have others.", "The remaining notes are on the crystal's structure and ground state.", "In our tests on oxides, the gap in r²SCAN with a U missed measured ones by 0.5 eV on average, and was about as often too wide as too narrow.", "r²SCAN+U can choose the wrong magnetic order, or give one to a crystal that really has none."], "caution": "The crystal's structure or ground state is in some doubt; see the notes after the results.", "structure": {"cell": {"a": 4.068, "b": 10.886, "c": 11.041, "alpha": 90.03, "beta": 90.58, "gamma": 90.44}, "sites": [["La", "1a", 0, 0, 0], ["La", "1a", -0.0032, 0.5627, 0.2787], ["La", "1a", 0.0072, 0.063, 0.6483], ["La", "1a", 0.4865, 0.29, 0.1481], ["La", "1a", 0.5008, 0.8532, 0.4268], ["La", "1a", 0.5015, 0.79, 0.7785], ["La", "1a", 0.5062, 0.3529, 0.5001], ["La", "1a", 0.9888, 0.5, 0.9266], ["Co", "1a", 0.4422, 0.7173, 0.0768], ["Co", "1a", 0.5538, 0.2176, 0.8501], ["Co", "1a", 0.9446, 0.6356, 0.5766], ["Co", "1a", 0.9481, 0.1359, 0.3498], ["O", "1a", 0.0055, 0.902, 0.8087], ["O", "1a", 0.0066, 0.9811, 0.4148], ["O", "1a", 0.0057, 0.2209, 0.4881], ["O", "1a", 0.0102, 0.4814, 0.5123], ["O", "1a", 0.0184, 0.6646, 0.0823], ["O", "1a", 0.4805, 0.3713, 0.9139], ["O", "1a", 0.4898, 0.7225, 0.2344], ["O", "1a", 0.4913, 0.6322, 0.9385], ["O", "1a", 0.4941, 0.4504, 0.3086], ["O", "1a", 0.499, 0.1324, 0.9881], ["O", "1a", 0.5029, 0.9509, 0.6183], ["O", "1a", 0.5069, 0.2235, 0.6925], ["O", "1a", 0.5076, 0.8718, 0.0124], ["O", "1a", 0.523, 0.6886, 0.582], ["O", "1a", 0.5241, 0.1878, 0.3443], ["O", "1a", 0.9731, 0.1639, 0.8445], ["O", "1a", 0.9897, 0.6299, 0.7342], ["O", "1a", 0.9866, 0.4022, 0.1179], ["O", "1a", 0.9898, 0.1304, 0.1924], ["O", "1a", 0.9977, 0.7207, 0.4385]], "relaxed_in": "r²SCAN+U (U = 2.3 eV on Co)", "starting_structure": "a calculated one from the Alexandria database"}, "values": {"is_altermagnet": false, "largest_spin_moment_within_a_sphere_μB": 2.26}, "ground_state": {"method": "r²SCAN+U", "program": "dft", "energy_above_hull_meV_per_atom": 92, "magnetic_order": "antiferromagnetic", "kind_of_order_is_decided_in_this_method": false}, "notes_on_the_results": {"notes": ["In the calculated order, spins are opposed in all of the Co1–Co1 pairs at 4.07 Å and in all of the Co2–Co2 pairs at 4.07 Å. An element's sites are numbered as they come in the structure. The real crystal's pattern can be another.", "It isn't an altermagnet, since a translation takes one spin's atoms to the other's, which makes the two spins' bands the same at every k-point. None of the orders that were searched is one.", "The remaining notes are on the crystal's structure and ground state.", "Started from a learned potential's guess instead, DFT relaxes the crystal into another form, with space group P1 and 15.28 Å³ per atom, which is 4 meV per atom lower.", "The magnetic order is undecided, since the lowest states are too close to rank with confidence."]}}